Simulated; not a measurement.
{"formula": "Cd2TeS", "space_group": "R3m", "property": "relaxed structure and formation energy", "method": {"name": "r²SCAN+rVV10", "program": "dft", "known_error": "On compounds with a large volume per atom in our tests, it missed measured formation enthalpies by 0.06 eV per atom and volumes by 1.7% on average. Its competing phases and elements may have used one too. Put on one zero, their energies agreed within 0.13 meV per atom in nine of ten, but about one magnetic run in fifty ended in another state."}, "notes": ["A learned potential took the relaxation's first steps, and DFT finished it. No distortion of lower symmetry was looked for, except any that an order of spins or orbitals brings, so the crystal may be unstable against one.", "The values with spin–orbit coupling rest on a further run, with no atom moved. All the others leave it out.", "The hull is built from a list of measured and predicted phases of these elements, in the same method. Most of those were relaxed by a learned potential and then loosely by DFT, which in a few left the potential's cell as it was.", "A label such as Cd1 counts that element's sites, in the structure's order.", "The formation energy is relative to hcp Cd, trigonal Te and orthorhombic S₈.", "Its two gaps alone don't show whether spin–orbit coupling has inverted the bands.", "With spin–orbit coupling a gap in r²SCAN+rVV10 is usually too narrow, unless the bands are inverted, so it needn't be nearer the real one than the gap without."], "caution": "Some of these results are doubtful; see the notes after them.", "structure": {"cell": {"a": 4.365, "c": 21.5}, "sites": [["Cd", "3a", 0, 0, 0], ["Cd", "3a", 0, 0, 0.4827], ["Te", "3a", 0, 0, 0.6138], ["S", "3a", 0, 0, 0.1175]], "relaxed_in": "r²SCAN+rVV10", "before_relaxation": {"source": "a calculated one from the Alexandria database", "space_group": "R3m", "cell": {"a": 4.429, "c": 21.799}, "sites": [["Cd", "3a", 0, 0, 0], ["Cd", "3a", 0, 0, 0.4833], ["Te", "3a", 0, 0, 0.6143], ["S", "3a", 0, 0, 0.1174]]}}, "values": {"formation_energy_eV_per_atom": -0.599, "energy_above_hull_meV_per_atom": 52, "cohesive_energy_eV_per_atom": 2.66, "band_gap_eV": 0.42, "gap_is_direct": true, "least_direct_gap_eV": 0.42, "density_g_per_cm3": 5.4, "volume_Å3_per_atom": 29.57, "magnetic_order": "none", "formation_energy_with_spin_orbit_eV_per_atom": -0.594, "band_gap_with_spin_orbit_eV": 0.17, "least_direct_gap_with_spin_orbit_eV": 0.17, "dimensions_of_bonding": 3, "is_polar": true, "nearest_neighbours_Å": {"Cd–S": 2.53, "Cd–Te": 2.77}, "neighbours": {"Cd1": "1 S at 2.53 Å and 3 Te at 2.77 Å [CdSTe₃ tetrahedron, angles 104 to 114°]", "Cd2": "3 S at 2.61 Å and 1 Te at 2.82 Å [CdS₃Te tetrahedron, angles 105 to 113°]", "Te": "4 Cd (3 at 2.77 and 1 at 2.82 Å)", "S": "4 Cd (1 at 2.53 and 3 at 2.61 Å)"}, "lowest_mixture_of_other_formulas": [{"formula": "CdS", "space_group": "P6_3mc", "share_of_atoms": 0.5, "formation_energy_eV_per_atom": -0.786, "structure_is_from": "the Materials Project"}, {"formula": "CdTe", "space_group": "F-43m", "share_of_atoms": 0.5, "formation_energy_eV_per_atom": -0.517, "structure_is_from": "the Materials Project"}], "energy_above_that_mixture_meV_per_atom": 52}, "notes_on_the_results": {"notes": ["With a gap as narrow as this crystal's, r²SCAN+rVV10 can put the wrong valley lowest, as it does in Ge.", "Through its 3 Te and 1 S, Cd1 shares corners with 12 Cd (Cd–S/Te–Cd 104 to 114°). Through its 1 Te and 3 S, Cd2 shares corners with 12 Cd (Cd–S/Te–Cd 105 to 114°).", "Another structure of this formula, one from Alexandria in space group I-42d, lies 33 meV per atom below the crystal. That structure has a formation energy of −0.632 eV per atom and 29.4 Å³ per atom, and is listed with 8 atoms in its primitive cell. On its own mesh of k-points, that structure's gap is 1.2 eV in r²SCAN+rVV10.", "No moments survive from a start with parallel spins.", "The band gap is direct, at Γ.", "In r²SCAN+rVV10, a gap as narrow as this crystal's is often half the real one, or less."]}, "run_times": {"relaxation_and_ground_state": ["The learned potential PET-MAD, first guess at the structure, which DFT may not use (4 atoms): 12 s on 4 vCPUs (AMD EPYC).", "r²SCAN+rVV10 single point, 3 runs (4 atoms): from 6 s (108 k-points) to 11 s (392 k-points) on 4 vCPUs (AMD EPYC), summing to 26 s.", "r²SCAN+rVV10 relaxation (4 atoms, 196 k-points, 5 steps): 17 s on 4 vCPUs (AMD EPYC).", "r²SCAN+rVV10 single point with band energies, 2 runs (4 atoms, 196 k-points): 8 s (bands at 3 k-points) and 14 s (bands at 98 k-points) on 4 vCPUs (AMD EPYC).", "r²SCAN+rVV10+SOC single point with band energies (4 atoms, 108 k-points, bands at 8 k-points): 15 s on 4 vCPUs (AMD EPYC).", "r²SCAN+rVV10+SOC single point with band energies (4 atoms, 108 k-points, with a search for the band edges over many further k-points): 9 s on 16 vCPUs (AMD EPYC).", "Together these used 8.5 vCPU-minutes."]}}